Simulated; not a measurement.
{"formula": "Cu2AuSiS4", "space_group": "I-42m", "property": "optical response and colour of a metal", "method": {"name": "r²SCAN", "program": "dft", "known_error": "In our tests on 21 metals, its reflectance near 633 nm missed the measured one by 4 percentage points in the median, but by 19 to 28 in copper, TiN and AuAl₂, and in an earlier test by 38 in VN."}, "notes": ["The spectrum is that of independent particles, without local fields or spin–orbit coupling. The free electrons' damping isn't calculated, but taken as 0.1 eV. The transitions between bands are smeared by 0.1 eV, and their lifetimes, which would smooth peaks and dips, are left out.", "A reflectance is a flat surface's at normal incidence, and the colour is that of its mirror reflection in daylight. They and ε are means over polarisations. The film is free-standing and has that mean ε, and the sunlight is AM1.5G. The sphere is far smaller than the wavelength, and a value for a range is a mean over photon energy.", "r²SCAN puts the filled d bands of Cu too high, so any transitions from them begin too low, in a true metal by some tenths of an eV.", "The lowest plasmon is taken as the first energy at which ε₁ rises through zero with an ε₂ under 2, or under 5 if that zero is sharp. The strongest peak of energy loss can lie far higher. Over 8 eV ε₁ often grazes zero, so the plasmon can be many eV wide, and another zero could have counted. Its energy hasn't been tested against measurement."], "values": {"unscreened_plasma_energy_of_free_electrons_eV": 2.24, "least_unscreened_plasma_energy_over_polarisations_eV": 1.9, "polarisation_of_plasmon_and_onset": "across c", "lowest_plasmon_eV": 18.46, "interband_onset_eV": null, "reflectance_percent": {"450 nm": 23, "550 nm": 17, "633 nm": 13, "650 nm": 12}, "permittivity_at_633_nm": {"ε1": 4.6, "ε2": 0.63}, "interband_ε2": {"0.5 eV": 13, "0.75 eV": 13, "1 eV": 6.2, "1.25 eV": 3.1, "1.5 eV": 1.3, "2 eV": 0.57, "3 eV": 2.9, "5 eV": 9.1}, "colour_CIELAB": {"L*": 48, "a*": -2, "b*": -12, "C*": 12}, "sunlight_absorbed_by_an_opaque_piece_percent": 74, "daylight_through_a_10_nm_film_percent": 87, "width_of_hyperbolic_range_eV": 0.0, "absorption_of_a_small_sphere_in_water_um2_per_um3": {"400 to 700 nm": 2.6, "700 to 1350 nm": 15}, "mean_interband_ε2_from_800_to_2500_nm": 7.2}, "structure": {"cell": {"a": 5.423, "c": 10.081}, "sites": [["Cu", "4d", 0, 0.5, 0.25], ["Au", "2a", 0, 0, 0], ["Si", "2b", 0, 0, 0.5], ["S", "8i", 0.2235, 0.2235, 0.3726]], "relaxed_in": "r²SCAN", "starting_structure": "a calculated one from the Alexandria database"}, "ground_state": {"method": "r²SCAN", "program": "dft", "energy_above_hull_meV_per_atom": 67, "magnetic_order": "none"}, "notes_on_the_results": {"notes": ["The free electrons' plasma energy is 2.24 eV (2.4 across c and 1.9 along c). The plasmon is given for light polarised across c, where the crystal conducts best. That polarisation's ε₁ first rises through zero at 1.33 eV, but with an ε₂ of 2.8 that is too damped to count as a plasmon. With such a loss a zero counts only if its width is under a fifth of its energy, and this one's width is 0.60 eV. The lowest zero that is sharp, or has little loss, is the plasmon at 18.46 eV. By axis, the lowest plasmons are: none under 8 eV (a zero at 1.33 eV is too damped) across c and 1.42 eV (a zero at 0.44 eV is too damped) along c.", "Up to 8 eV, the mean ε₂ of the transitions between bands has a local peak of 10 at 4.7 eV. For light polarised across c, the ε₂ of the transitions between bands is already over 1 at 0.3 eV, the lowest energy that is looked at, so no onset is given. But it falls under 1 higher up. Counting only energies below 5 eV, it stays there longest from 1.76 eV, and that stretch ends at 2.59 eV. A clear window, in which it stays under 1 just above the plasmon, is looked for only where the plasmon lies under 5 eV.", "At 633 nm, depending on the polarisation, it reflects 14% across c and 12% along c, a contrast of 2 points.", "Between 0.5 and 5 eV, a small sphere of it in water absorbs with its most prominent peak at 1.19 eV, where its cross-section for each volume is 27 μm² per μm³ and ε is −2.4 + 3.1i for the polarisation that absorbs most. By 5 eV that cross-section has risen further, to 38. The sphere's plasmon needs ε₁ near −3.5 and a small ε₂.", "From 0.44 eV to 0.64 eV, ε₁ is negative for one polarisation and positive for another, and that is the widest of several such stretches. But to count as hyperbolic it has to be larger in size than ε₂ in both, and no such range is 0.05 eV wide. Within that stretch it comes nearest at 0.56 eV, where ε is −13 + 12i across c and 3.8 + 27i along c."]}, "run_times": {"this_property": ["r²SCAN single point with independent-particle optics (8 atoms, 432 k-points, 87 bands, k·p interpolation between the k-points): 53 s on 4 vCPUs (Intel Xeon)."]}}